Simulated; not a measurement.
{"formula": "La2Rh4PtSb3", "space_group": "P-4m2", "property": "electric field gradients and quadrupole couplings", "method": {"name": "r²SCAN", "program": "dft", "known_error": "These runs use's own PAW data, which differ from the ground state's."}, "notes": ["The gradients are for atoms at rest. Vzz is the tensor's principal value of largest size. A coupling is the size of eQVzz/h, for the isotope's tabulated quadrupole moment Q (Stone, IAEA, INDC(NDS)-0833, 2021). A site's number counts its element's sites in the structure's order.", "Spin–orbit coupling is left out, which can move the gradients at and beside Pt and Sb. In our tests it moved some heavy elements' by next to nothing, and Bi's in Bi₂Se₃ by over half.", "We haven't compared a gradient at Pt with measurement, so the known error doesn't cover it."], "caution": "Some of these results are doubtful; see the notes after them.", "values": {"sites": {"La": {"Vzz_1e21_V_per_m2": 6.57, "asymmetry": 0.05, "isotope": "139La", "quadrupole_coupling_size_MHz": 32.7, "highest_NQR_line_MHz": 7.01}, "Rh1": {"Vzz_1e21_V_per_m2": -0.18, "asymmetry": 0.0}, "Rh2": {"Vzz_1e21_V_per_m2": -0.02}, "Rh3": {"Vzz_1e21_V_per_m2": -4.62, "asymmetry": 0.44}, "Pt": {"Vzz_1e21_V_per_m2": -4.56, "asymmetry": 0.0, "Vzz_axis": "along c"}, "Sb1": {"Vzz_1e21_V_per_m2": -17.9, "asymmetry": 0.0, "isotope": "121Sb", "quadrupole_coupling_size_MHz": 234, "highest_NQR_line_MHz": 70.3}, "Sb2": {"Vzz_1e21_V_per_m2": -10.0, "asymmetry": 0.08, "isotope": "121Sb", "quadrupole_coupling_size_MHz": 132, "highest_NQR_line_MHz": 39.5}}}, "structure": {"cell": {"a": 4.226, "c": 11.71}, "sites": [["La", "2g", 0, 0.5, 0.2733], ["Rh", "1a", 0, 0, 0], ["Rh", "1b", 0.5, 0.5, 0], ["Rh", "2g", 0, 0.5, 0.6542], ["Pt", "1c", 0.5, 0.5, 0.5], ["Sb", "1d", 0, 0, 0.5], ["Sb", "2g", 0, 0.5, 0.8711]], "relaxed_in": "r²SCAN", "starting_structure": "a calculated one from the Alexandria database"}, "ground_state": {"method": "r²SCAN", "program": "dft", "energy_above_hull_meV_per_atom": 51, "magnetic_order": "none"}, "notes_on_the_results": {"notes": ["By Löwdin's projections in the DFT code, Pt's d orbitals hold 9.09 electrons, and dxy + dx²−y² − (dxz + dyz)/2 − dz² is −0.04, with z along the axis of Vzz. These counts move charge from anions to cations, so they compare only between sites with like neighbours, and to about 0.03 electron. A positive imbalance makes Vzz more positive, but uneven p orbitals, which aren't counted, often outweigh it.", "The gradient at Pt is what is left of large parts that cancel.", "At La, Rh1, Rh2, Rh3, Sb1 and Sb2, a coarser mesh of k-points may change the gradient by up to a quarter, or by 0.04 × 10²¹ V/m² where it is small.", "At Rh2 the asymmetry comes out as 0.00. Only Vzz is given as a value, and it shows only that the gradient is near zero, since in a metal so small a one may be mostly the k-mesh's noise."]}, "run_times": {"this_property": ["r²SCAN single point with electric field gradients (10 atoms, 1,960 k-points): 2.9 min on 4 vCPUs (Intel Xeon).", "r²SCAN single point with electric field gradients on a coarser k-mesh as a check (10 atoms, 968 k-points): 68 s on 4 vCPUs (Intel Xeon).", "r²SCAN single point (10 atoms, 432 k-points): 35 s on 4 vCPUs (AMD EPYC).", "Together these used 18 vCPU-minutes."]}}